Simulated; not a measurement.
{"formula": "Cs2TiF7", "space_group": "C2/c", "property": "relaxed structure and formation energy", "method": {"name": "r²SCAN", "program": "dft", "known_error": "On oxides and halides in our tests, it missed measured formation enthalpies by 0.07 eV per atom and volumes by 1% on average. Its competing phases and elements may have used any of our builds. Put on one zero, their energies agreed within 0.13 meV per atom in nine of ten, but about one magnetic run in fifty ended in another state."}, "notes": ["The hull is built from a list of measured and predicted phases of these elements, in the same method. Most of those were relaxed by a learned potential and then loosely by DFT, which in a few left the potential's cell as it was.", "In our tests the cohesive energies of 22 transition metals missed by 0.4 eV per atom on average, and a compound carries its elements' errors in proportion.", "A label such as F1 counts that element's sites, in the structure's order.", "The formation energy is relative to bcc Cs, ω-Ti (lower in r²SCAN than its usual form) and F₂ molecules.", "Our list of phases has no other structure of this formula, so none was compared.", "Where the moments lie on non-metals, the gap in r²SCAN can be far narrower than a hybrid functional's.", "r²SCAN can choose the wrong magnetic order, or give one to a crystal that really has none."], "caution": "Some of these results are doubtful; see the notes after them.", "structure": {"cell": {"a": 14.864, "b": 6.286, "c": 10.511, "beta": 131.83}, "sites": [["Cs", "8f", 0.1699, 0.0242, 0.0829], ["Ti", "4e", 0, 0.5073, 0.25], ["F", "4e", 0, 0.1888, 0.25], ["F", "8f", 0.0646, 0.2641, 0.7167], ["F", "8f", 0.0773, 0.3638, 0.1733], ["F", "8f", 0.1466, 0.4888, 0.4754]], "relaxed_in": "r²SCAN", "before_relaxation": {"source": "a calculated one from the Alexandria database", "space_group": "C2/c", "cell": {"a": 14.832, "b": 6.264, "c": 11.147, "beta": 129.5}, "sites": [["Cs", "8f", 0.163, 0.0267, 0.0639], ["Ti", "4e", 0, 0.4917, 0.25], ["F", "4e", 0, 0.1739, 0.25], ["F", "8f", 0.0634, 0.2679, 0.7152], ["F", "8f", 0.0883, 0.3692, 0.1862], ["F", "8f", 0.1388, 0.4841, 0.4587]]}}, "values": {"formation_energy_eV_per_atom": -3.109, "energy_above_hull_meV_per_atom": 91, "cohesive_energy_eV_per_atom": 4.33, "band_gap_eV": 1.06, "gap_is_direct": true, "least_direct_gap_eV": 1.06, "density_g_per_cm3": 4.05, "volume_Å3_per_atom": 18.3, "magnetic_order": "ferromagnetic", "kind_of_order_is_decided_in_this_method": false, "net_moment_μB_per_formula_unit": 1.0, "dimensions_of_bonding": 3, "is_polar": false, "nearest_neighbours_Å": {"Ti–F": 1.87, "Cs–F": 2.94}, "neighbours": {"Cs": "11 F at 2.94 to 3.48 Å [1 more F at 3.68 Å]", "Ti": "7 F (2 at 1.87, 2 at 1.89 and 3 at 2.00 Å) [TiF₇ pentagonal bipyramid]", "F1": "1 Ti at 2.00 Å and 2 Cs at 2.94 Å", "F2": "1 Ti at 1.89 Å and 4 Cs at 3.11 to 3.39 Å", "F3": "1 Ti at 2.00 Å and 2 Cs at 2.98 and 3.02 Å", "F4": "1 Ti at 1.87 Å and 4 Cs at 3.18 to 3.48 Å"}, "shortest_distances_of_other_pairs_Å": {"Cs–Ti": 3.94}, "lowest_mixture_of_other_formulas": [{"formula": "Cs2TiF6", "space_group": "P-3m1", "share_of_atoms": 0.9, "formation_energy_eV_per_atom": -3.55}, {"formula": "F2", "space_group": "C2/c", "share_of_atoms": 0.1, "formation_energy_eV_per_atom": -0.048, "structure_is_from": "the Materials Project"}], "energy_above_that_mixture_meV_per_atom": 91}, "notes_on_the_results": {"notes": ["DFT reaches this structure both by itself and after a learned potential has taken the relaxation's first steps. No distortion of lower symmetry was looked for, except any that an order of spins or orbitals brings, so the crystal may be unstable against one.", "The lowest orders that were compared lie within 1 meV per magnetic atom of each other, so in this method the crystal would order only below about 10 K, if at all, unless other pairs of spins couple more strongly.", "The magnetic order is undecided, since the lowest states are too close to rank with confidence.", "The band gap is direct, at the zone-boundary point k = (1, 0, 0). Both edges of the gap belong to the minority spin. The valence bands are as high at Γ, to within 0.01 eV. Here k is in the reciprocal axes of the conventional cell."]}, "run_times": {"relaxation_and_ground_state": ["The learned potential PET-MAD, first guess at the structure, which DFT may not use (20 atoms): 9 s on 4 vCPUs (AMD EPYC).", "r²SCAN single point, 20 runs (spin-polarised): from 8 s (20 atoms, 24 k-points, light settings) to 27 s (20 atoms, 108 k-points) on 16 vCPUs (Intel Xeon), summing to 4.9 min.", "r²SCAN single point, 10 runs (20 atoms, 24 k-points): from 7 s (light settings) to 36 s (spin-polarised, light settings) on 4 vCPUs (Intel Xeon), summing to 3.7 min.", "r²SCAN relaxation, 5 runs (20 atoms, spin-polarised): from 15 s (30 k-points, 2 steps) to 69 s (48 k-points, 10 steps) on 16 vCPUs (Intel Xeon), summing to 2.5 min.", "r²SCAN single point with band energies, 2 runs (20 atoms, 108 k-points, spin-polarised): 15 s (bands at 11 k-points) and 52 s (bands at 66 k-points) on 16 vCPUs (Intel Xeon).", "Together these used 2.5 vCPU-hours."]}}